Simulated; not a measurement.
{"material": "amorphous Ge₀.₇Hf₀.₃O₁.₇₁N₀.₁₉ on InP", "family": "amorphous insulators on silicon, germanium and other cubic channels", "design": {"channel": "InP", "host": "Ge", "guest": "Hf", "share": 0.3, "nitrogen": 0.1}, "what": "one cell of amorphous Ge₀.₇Hf₀.₃O₁.₇₁N₀.₁₉", "formula": "Hf12Ge28N8O68", "method": "Quenched from the melt with the learned potential PET-MAD, which also gave the vibrations, and relaxed with its cell in r²SCAN (our DFT code). The gap with vibrations is from one snapshot, so its difference from the gap at rest is noisy. A gap is at Γ. It passes over one filled level for every 20 anions, and up to as many empty ones that are spread over fewer than ten atoms. The optical permittivity is from r²SCAN in VASP.", "check_against_measurements": {"summary": "This method failed its check, against internal photoemission from one group on 12 channels and photoemission from seven groups on silicon. Between channels, a change in the insulator's conduction edge over the channel's valence edge was 0.68 eV off (root mean square), where 0.5 was allowed and predicting no change gives 0.70. A change of insulator was 0.69 eV off for electrons, against 0.64, and 0.87 for holes, against 0.92. Without silica, both were about twice as far off as predicting no change. Against internal photoemission, the conduction edges of insulators other than silica lay 0.5 eV too low on silicon, on average, and 0.5 eV too high on germanium. Barriers for holes were 0.7 eV too high on average, and Al₂O₃'s and HfO₂'s on silicon 0.9 to 2.3 eV too high. Nine of the alloy channels weren't compared, SiGe among them. The channel's gap, which the barrier for electrons subtracts, is unchecked, as are the density, the permittivity and the bonds.", "properties": {}}, "caveats": ["By our own rule, a cell is partly crystallised if its cations' strongest Bragg peak is over half a perfect crystal's. Glassy ones have 0.15 to 0.4 of it, and some lie between.", "The hybrid's gaps of these glasses can miss those of real films by about 2 eV either way. Silica's is 9.9 eV against a measured 8.9 (Afanas'ev and Stesmans, 2000)."], "quench_ps": 14.7, "partly_crystallised": false, "density_g_cm3": 5.392, "optical_permittivity_zz": 3.286, "gap_ev": {"r2scan": 3.377, "hse06": 4.46, "dielectric_dependent_pbe0": 5.745, "dielectric_dependent_pbe0_with_vibrations": 5.396}, "cations": {"Ge": {"anions_around": 4.107, "median_bond_angstrom": 1.772}, "Hf": {"anions_around": 6.25, "median_bond_angstrom": 2.134}}, "largest_force_left_ev_angstrom": 0.205, "structure_from_learned_potential": {"lattice_angstrom": [[11.909, 0.0, 0.0], [0.0, 11.909, 0.0], [0.0, 0.0, 11.909]], "sites_fractional": [["O", 0.0768, 0.1623, 0.437], ["Ge", 0.2946, 0.4056, 0.5956], ["N", 0.7757, 0.9055, 0.0168], ["O", 0.0369, 0.9316, 0.558], ["Ge", 0.2105, 0.1818, 0.4955], ["O", 0.3346, 0.0317, 0.1925], ["Hf", 0.7312, 0.6035, 0.2325], ["O", 0.0622, 0.6144, 0.8284], ["Ge", 0.7417, 0.0734, 0.7328], ["O", 0.6837, 0.2012, 0.6996], ["O", 0.2912, 0.1923, 0.3662], ["Ge", 0.8133, 0.1926, 0.9648], ["O", 0.5749, 0.9297, 0.0834], ["Hf", 0.4036, 0.9541, 0.0659], ["O", 0.6895, 0.7604, 0.8393], ["O", 0.2726, 0.944, 0.9655], ["Ge", 0.9241, 0.6871, 0.8209], ["Ge", 0.9186, 0.8692, 0.0424], ["N", 0.7017, 0.2098, 0.3097], ["Hf", 0.2433, 0.5524, 0.3512], ["O", 0.4712, 0.9612, 0.5835], ["O", 0.124, 0.9252, 0.7835], ["O", 0.3164, 0.2663, 0.1321], ["O", 0.3966, 0.6564, 0.3535], ["O", 0.5548, 0.804, 0.4211], ["Hf", 0.6418, 0.7872, 0.993], ["O", 0.3825, 0.8052, 0.1604], ["O", 0.2426, 0.5229, 0.9504], ["Hf", 0.1599, 0.6602, 0.6797], ["O", 0.4731, 0.7925, 0.9476], ["O", 0.8514, 0.9526, 0.42], ["Hf", 0.6254, 0.374, 0.3475], ["O", 0.5054, 0.6171, 0.5669], ["O", 0.9478, 0.7597, 0.4374], ["O", 0.7895, 0.3254, 0.0169], ["O", 0.7027, 0.3609, 0.503], ["O", 0.3325, 0.8795, 0.3994], ["Ge", 0.4191, 0.7241, 0.8269], ["Hf", 0.1038, 0.8182, 0.4344], ["N", 0.1209, 0.1356, 0.191], ["O", 0.6328, 0.9789, 0.7685], ["Ge", 0.3331, 0.7824, 0.2893], ["Ge", 0.3813, 0.0649, 0.6443], ["O", 0.5255, 0.2589, 0.4449], ["Ge", 0.8547, 0.3302, 0.541], ["Ge", 0.4674, 0.9216, 0.4445], ["Hf", 0.5804, 0.2915, 0.6118], ["O", 0.16, 0.1573, 0.9545], ["O", 0.9332, 0.1694, 0.0539], ["O", 0.6772, 0.0719, 0.4833], ["O", 0.084, 0.5142, 0.319], ["Ge", 0.6339, 0.8368, 0.7257], ["O", 0.6146, 0.5647, 0.3588], ["O", 0.2888, 0.4901, 0.2092], ["Ge", 0.8035, 0.5008, 0.6853], ["Ge", 0.8047, 0.1091, 0.4054], ["O", 0.4318, 0.1055, 0.9963], ["O", 0.9627, 0.3612, 0.1867], ["O", 0.7382, 0.4235, 0.2294], ["O", 0.7303, 0.9769, 0.2513], ["Ge", 0.0021, 0.4982, 0.1974], ["Ge", 0.8252, 0.869, 0.2962], ["O", 0.0443, 0.5591, 0.0717], ["Ge", 0.5147, 0.5332, 0.6874], ["Ge", 0.3862, 0.3943, 0.1562], ["N", 0.4527, 0.5711, 0.8212], ["N", 0.2217, 0.2802, 0.6063], ["O", 0.1978, 0.724, 0.3159], ["O", 0.9228, 0.7471, 0.9546], ["O", 0.7193, 0.8073, 0.6118], ["O", 0.9634, 0.7571, 0.6971], ["O", 0.3522, 0.3284, 0.8593], ["O", 0.8247, 0.5824, 0.808], ["Ge", 0.3717, 0.4652, 0.9065], ["Ge", 0.1311, 0.6132, 0.9667], ["N", 0.8739, 0.3712, 0.6826], ["O", 0.8688, 0.1876, 0.5117], ["O", 0.3165, 0.4611, 0.461], ["O", 0.8975, 0.5851, 0.2641], ["O", 0.1986, 0.8047, 0.5864], ["Ge", 0.0676, 0.1025, 0.0512], ["O", 0.7176, 0.1409, 0.0766], ["Ge", 0.7037, 0.9982, 0.1086], ["Ge", 0.5256, 0.6604, 0.4309], ["O", 0.7473, 0.748, 0.3127], ["Ge", 0.1582, 0.9446, 0.6413], ["N", 0.248, 0.0453, 0.5691], ["Ge", 0.2042, 0.8474, 0.8848], ["O", 0.8418, 0.9992, 0.6593], ["O", 0.8396, 0.5882, 0.5673], ["O", 0.4978, 0.7816, 0.7154], ["O", 0.1046, 0.6199, 0.5145], ["Ge", 0.5871, 0.1364, 0.3861], ["O", 0.1474, 0.7567, 0.9929], ["O", 0.3412, 0.054, 0.7825], ["Hf", 0.8215, 0.2762, 0.1804], ["O", 0.9277, 0.8428, 0.1911], ["O", 0.495, 0.3782, 0.2495], ["O", 0.4964, 0.0293, 0.3472], ["O", 0.2502, 0.5251, 0.6743], ["Hf", 0.3179, 0.1671, 0.9017], ["O", 0.8254, 0.1084, 0.8515], ["O", 0.0302, 0.9617, 0.0137], ["Ge", 0.2701, 0.1577, 0.224], ["O", 0.9198, 0.4123, 0.4373], ["O", 0.4607, 0.1838, 0.638], ["Ge", 0.0482, 0.088, 0.3151], ["O", 0.445, 0.45, 0.0337], ["O", 0.6781, 0.659, 0.0899], ["O", 0.4466, 0.4072, 0.6413], ["Hf", 0.9529, 0.5751, 0.4452], ["O", 0.6478, 0.4673, 0.6942], ["O", 0.0845, 0.9466, 0.3352], ["Hf", 0.8742, 0.8609, 0.579], ["O", 0.9048, 0.1283, 0.2872], ["N", 0.2719, 0.7409, 0.7983]]}, "structure_after_r2scan": {"lattice_angstrom": [[12.271, -0.003, 0.26], [-0.003, 11.332, 0.225], [0.26, 0.225, 11.915]], "sites_fractional": [["O", 0.0793, 0.2167, 0.4125], ["Ge", 0.3318, 0.3774, 0.5902], ["N", 0.7873, 0.8896, 0.0265], ["O", 0.0382, 0.9244, 0.5911], ["Ge", 0.202, 0.1648, 0.4673], ["O", 0.3299, 0.0151, 0.1698], ["Hf", 0.751, 0.6019, 0.2616], ["O", 0.0671, 0.6309, 0.8253], ["Ge", 0.7581, 0.0779, 0.7423], ["O", 0.6873, 0.207, 0.7054], ["O", 0.2902, 0.1674, 0.3456], ["Ge", 0.8334, 0.2008, 0.9651], ["O", 0.584, 0.9291, 0.0815], ["Hf", 0.4173, 0.9379, 0.0517], ["O", 0.6892, 0.7375, 0.8521], ["O", 0.2931, 0.9372, 0.9472], ["Ge", 0.9291, 0.7026, 0.844], ["Ge", 0.9275, 0.8624, 0.0569], ["N", 0.6952, 0.2079, 0.308], ["Hf", 0.2183, 0.5444, 0.3788], ["O", 0.4519, 0.0024, 0.5461], ["O", 0.1135, 0.88, 0.8043], ["O", 0.3265, 0.2627, 0.122], ["O", 0.3749, 0.645, 0.3652], ["O", 0.5326, 0.8005, 0.4199], ["Hf", 0.6482, 0.7742, 0.0073], ["O", 0.3848, 0.7842, 0.1569], ["O", 0.2244, 0.5078, 0.8888], ["Hf", 0.1953, 0.6308, 0.6976], ["O", 0.4843, 0.7818, 0.9544], ["O", 0.8469, 0.9686, 0.4282], ["Hf", 0.5948, 0.3776, 0.3446], ["O", 0.4718, 0.6111, 0.5748], ["O", 0.9846, 0.7663, 0.4545], ["O", 0.7995, 0.3382, 0.0139], ["O", 0.6661, 0.3591, 0.5079], ["O", 0.3176, 0.8807, 0.3835], ["Ge", 0.4376, 0.7153, 0.8308], ["Hf", 0.1288, 0.8606, 0.4477], ["N", 0.1224, 0.1444, 0.1746], ["O", 0.6582, 0.9771, 0.7974], ["Ge", 0.3201, 0.7686, 0.2821], ["Ge", 0.3427, 0.0831, 0.6161], ["O", 0.5051, 0.2387, 0.4366], ["Ge", 0.8109, 0.3771, 0.5084], ["Ge", 0.4468, 0.9234, 0.4256], ["Hf", 0.5709, 0.2216, 0.6035], ["O", 0.1808, 0.1475, 0.9395], ["O", 0.9549, 0.1846, 0.036], ["O", 0.6608, 0.092, 0.4967], ["O", 0.0571, 0.5276, 0.3336], ["Ge", 0.6488, 0.8345, 0.7414], ["O", 0.5978, 0.5606, 0.3711], ["O", 0.2605, 0.4786, 0.2333], ["Ge", 0.8115, 0.5463, 0.6919], ["Ge", 0.7965, 0.1239, 0.409], ["O", 0.445, 0.089, 0.9636], ["O", 0.9487, 0.3599, 0.2152], ["O", 0.7176, 0.4236, 0.2325], ["O", 0.7243, 0.9666, 0.2567], ["Ge", 0.9993, 0.5016, 0.2016], ["Ge", 0.8309, 0.8771, 0.31], ["O", 0.0802, 0.5071, 0.0753], ["Ge", 0.5268, 0.5218, 0.6832], ["Ge", 0.364, 0.4031, 0.1614], ["N", 0.4634, 0.5531, 0.8185], ["N", 0.2775, 0.2304, 0.5817], ["O", 0.1866, 0.7257, 0.3273], ["O", 0.9499, 0.7281, 0.9859], ["O", 0.7157, 0.8275, 0.6139], ["O", 0.9013, 0.8237, 0.762], ["O", 0.3583, 0.3117, 0.8541], ["O", 0.8525, 0.5732, 0.8279], ["Ge", 0.3617, 0.4548, 0.8966], ["Ge", 0.1321, 0.5954, 0.9649], ["N", 0.8902, 0.4413, 0.613], ["O", 0.8592, 0.2342, 0.482], ["O", 0.3192, 0.4371, 0.4562], ["O", 0.8955, 0.6028, 0.1877], ["O", 0.2007, 0.7877, 0.603], ["Ge", 0.0788, 0.1046, 0.0365], ["O", 0.7387, 0.1383, 0.0772], ["Ge", 0.7121, 0.9889, 0.1117], ["Ge", 0.5009, 0.6511, 0.4356], ["O", 0.7772, 0.7424, 0.3545], ["Ge", 0.1603, 0.9337, 0.6682], ["N", 0.2209, 0.0174, 0.5363], ["Ge", 0.218, 0.8285, 0.8902], ["O", 0.8423, 0.0258, 0.6395], ["O", 0.8711, 0.6676, 0.6087], ["O", 0.5131, 0.7928, 0.723], ["O", 0.1217, 0.5757, 0.5373], ["Ge", 0.583, 0.1242, 0.3728], ["O", 0.1724, 0.7336, 0.0061], ["O", 0.2757, 0.0186, 0.7399], ["Hf", 0.8103, 0.2871, 0.1798], ["O", 0.9361, 0.8642, 0.2066], ["O", 0.4794, 0.3888, 0.2402], ["O", 0.505, 0.0166, 0.3175], ["O", 0.2794, 0.4866, 0.676], ["Hf", 0.3317, 0.1365, 0.8675], ["O", 0.8453, 0.1262, 0.8452], ["O", 0.0375, 0.9569, 0.0159], ["Ge", 0.2675, 0.1458, 0.2033], ["O", 0.8382, 0.4984, 0.4042], ["O", 0.446, 0.1487, 0.7024], ["Ge", 0.0379, 0.1267, 0.3016], ["O", 0.3971, 0.4806, 0.0347], ["O", 0.6733, 0.6639, 0.1308], ["O", 0.4769, 0.3807, 0.6331], ["Hf", 0.9643, 0.5876, 0.4846], ["O", 0.6681, 0.5301, 0.6806], ["O", 0.0756, 0.9858, 0.3519], ["Hf", 0.8785, 0.8588, 0.594], ["O", 0.8963, 0.1406, 0.2806], ["N", 0.2959, 0.7294, 0.8016]]}, "run_times": ["r²SCAN and HSE06 on the channel's crystal in our DFT code (8 atoms): 28 s on 16 vCPUs (AMD EPYC).", "melt, quench and vibrations of the glass with PET-MAD, 6 runs (116 atoms): 2,108 to 3,482 s each on 4 vCPUs (AMD EPYC).", "r²SCAN relaxation of the glass in our DFT code, 6 runs (116 atoms): 373 to 1,327 s each on 16 vCPUs (AMD EPYC, Intel Xeon).", "levels of the glass in our DFT code, once with HSE06 and twice with dielectric-dependent PBE0, 6 runs (116 atoms): 605 to 1,160 s each on 16 vCPUs (AMD EPYC, Intel Xeon).", "melt and quench of the insulator on the channel with PET-MAD, 10 runs (253 atoms): 965 to 2,109 s each on 16 vCPUs (AMD EPYC).", "r²SCAN relaxation of the stack in our DFT code, 10 runs (253 atoms): 334 to 861 s each on 16 vCPUs (AMD EPYC, Intel Xeon)."]}